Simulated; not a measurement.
{"formula": "Bi2Ti2O7", "space_group": "C2/m", "property": "Bader charges", "method": {"name": "r²SCAN, with Bader's analysis of the density", "program": "our DFT code", "known_error": "In our tests on over 100 crystals, our DFT code's and VASP's mean charges of an element differed by 0.01 e in the median, and by about 0.3 e at most, in perchlorates, where our DFT code's match a calculation with all the electrons."}, "notes": ["A Bader charge is not an oxidation state: in a salt it's usually smaller, and in an alloy it also counts how the atoms share the space.", "Our own script averages the atoms' charges, and gives any maximum of the density on a bond between two like atoms of a non-metal or metalloid to those atoms.", "The values leave out spin–orbit coupling.", "The remaining notes are on the crystal's structure and ground state.", "With spin–orbit coupling a gap in r²SCAN is usually too narrow, so it needn't be nearer the real one than the gap without."], "values": {"mean_charges_e": {"Bi": 2.03, "Ti": 2.25, "O": -1.22}, "mean_basin_volumes_Å3": {"Bi": 19.4, "Ti": 8.1, "O": 15.1}}, "structure": {"cell": {"a": 7.599, "b": 8.202, "c": 5.18, "beta": 96.19}, "sites": [["Bi", "4g", 0, 0.2845, 0], ["Ti", "4i", 0.2391, 0, 0.4595], ["O", "2c", 0, 0, 0.5], ["O", "4i", 0.3922, 0, 0.7719], ["O", "8j", 0.2254, 0.3278, 0.7408]], "relaxed_in": "r²SCAN", "starting_structure": "a calculated one from the Alexandria database"}, "ground_state": {"method": "r²SCAN", "program": "our DFT code", "energy_above_hull_meV_per_atom": 47, "magnetic_order": "none"}, "notes_on_the_results": {"notes": ["The remaining notes are on the crystal's structure and ground state.", "Another structure of this formula, one from the Materials Project in space group Pna2_1, lies 29 meV per atom below the crystal.", "Without spin–orbit coupling, a wide gap in r²SCAN of an oxide of Bi is typically within about 10% of the measured edge of absorption."]}, "run_times": {"this_property": ["Our DFT code, r²SCAN single point with Bader charges (11 atoms, 250 k-points): 10 s on 4 vCPUs (AMD EPYC)."]}}